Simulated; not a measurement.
{"formula": "La2MgTiO6", "space_group": "P2_1/c", "property": "point defect", "of": {"defect": "Ti vacancy"}, "method": {"name": "r²SCAN supercell at one k-point, searched from several starting structures in PBEsol, corrected for its size, and set against HSE06's band edges", "program": "VASP 6.6.1, with our DFT code for the band edges and the permittivity, and pydefect 0.10.1 for the correction", "known_error": "This sort of defect wasn't checked systematically, but donors' levels deeper than 0.1 eV were 0.4 eV from measured ones on average, and anion vacancies' 0.6 eV, and localised holes were up to 0.8 eV too deep; formation energies were 0.5 eV off for Schottky and Frenkel pairs, nearly all in halides, and a like calculation of neutral oxygen vacancies was 0.8 eV off."}, "notes": ["Charges from +4 to −4 were calculated, in a supercell of 80 atoms whose images lie 11.1 Å apart. There, at one mean-value k-point, away from Γ, VASP relaxed 79 defect structures with PBEsol, and then, with r²SCAN, the best at each charge that the defect held. A relaxation stops, often at its first step in the second functional, once it is predicted to gain under 4 meV more in the first or 8 meV in the second, and that gain is counted. One that runs out of steps may have up to 50 meV left. The size correction (after Kumagai and Oba) uses a static permittivity of 30 to 33 by axis.", "At a charge of −2 or above, the vacancy's holes can bond the anions around it in many ways. So further starting structures brought those anions together, or moved one towards the empty site. The most promising new structures, if any, were also relaxed in r²SCAN, and count where it finds them clearly lower. A still lower one isn't ruled out.", "The remaining notes are on the crystal's structure and ground state.", "In a wide-gap oxide of Ti, V, Nb, Ta, Mo or W, the gap in r²SCAN is typically 0 to 15% below the measured edge of absorption, by our tests."], "caution": "Some of these results are doubtful; see the notes after them.", "structure": {"cell": {"a": 5.559, "b": 5.587, "c": 9.624, "beta": 125.19}, "sites": [["La", "4e", 0.2562, 0.032, 0.7495], ["Mg", "2a", 0, 0, 0], ["Ti", "2d", 0.5, 0, 0.5], ["O", "4e", 0.1795, 0.0172, 0.257], ["O", "4e", 0.2635, 0.7087, 0.0404], ["O", "4e", 0.3341, 0.2212, 0.0421]], "relaxed_in": "r²SCAN", "starting_structure": "a measured one from the Crystallography Open Database"}, "values": {"host_band_gap_eV": 4.94, "stable_charges": [3, 2, 0, -2, -3, -4], "further_charges_may_be_stable": true, "transition_levels": [{"charges": "+3/+2", "above_valence_band_eV": 1.08, "below_conduction_band_eV": 3.86}, {"charges": "+2/0", "above_valence_band_eV": 1.17, "below_conduction_band_eV": 3.77}, {"charges": "0/-2", "above_valence_band_eV": 1.48, "below_conduction_band_eV": 3.47}, {"charges": "-2/-3", "above_valence_band_eV": 1.49, "below_conduction_band_eV": 3.45}, {"charges": "-3/-4", "above_valence_band_eV": 1.66, "below_conduction_band_eV": 3.28, "kind": "hole localised at the defect"}], "formation_energy_with_fermi_level_at_valence_band_top_eV": {"+3": 2.7, "+2": 3.78, "0": 6.13, "-2": 9.08, "-3": 10.56, "-4": 12.22}, "formation_energy_with_fermi_level_in_mid_gap_eV": 2.34, "growth_for_these_energies": {"favours_the_defect": "most", "chemical_potentials_from_elements_at_0_K_eV": {"Ti": -9.11}, "in_equilibrium_with": ["O₂ gas at 1000 K and 1 bar", "solid MgO from the Materials Project", "solid La₂O₃ from the Materials Project"]}, "opposite_growth": {"chemical_potentials_from_elements_at_0_K_eV": {"Ti": -0.19}, "in_equilibrium_with": ["solid MgO from the Materials Project", "solid La₂O₃ from the Materials Project", "solid Ti₂O from the Materials Project"], "adds_to_formation_energy_eV": 8.92}, "unpaired_electrons": {"+3": 1, "+2": 0, "0": 0, "-2": 0, "-3": 1, "-4": 0}, "capture_of_a_carrier": {"charge_before": -3, "captures": "electron", "zero_phonon_line_eV": 3.28, "relaxation_energy_eV": 0.96, "mean_phonon_energy_meV": 46, "huang_rhys_factor": 20.9, "classical_barrier_to_nonradiative_capture_eV": 1.4, "emission_peak_if_radiative_eV": 2.32, "emission_width_at_300_K_eV": 0.59}}, "ground_state": {"method": "r²SCAN", "program": "our DFT code", "energy_above_hull_meV_per_atom": 0, "magnetic_order": "none"}, "notes_on_the_results": {"notes": ["Aligned by the mean electrostatic potential, HSE06's valence-band top lies 0.71 eV below r²SCAN's, and its conduction-band bottom 0.55 eV above r²SCAN's, whose gap is 3.68 eV with the supercell's settings. Unless it is said below, a deep level stays put while those edges move, so its depth changes by that edge's shift.", "The level (+2/0) is where those two charges cross, but the charge +1 may be stable between them, since its electron might trap itself in so polar a crystal, and no distortion that would trap it was calculated. The charge of 0 may not be stable at all, since the state at a charge of +1 may lie lower. The level (0/−2) is where those two charges cross, but the charge −1 may be stable between them, since its hole might trap itself in so polar a crystal, and no distortion that would trap it was calculated. The charge of 0 may not be stable at all, since the state at a charge of −1 may lie lower. At the level (−3/−4) the hole is localised on a single O (one with 4 La and 1 Mg neighbours). Its energy is taken from the orbital that it empties, in the distorted cell with that orbital filled, since r²SCAN would spread it out, and moves with the valence-band top from r²SCAN to HSE06.", "At a charge of −4, its 6 nearest O (at first 1.96 Å away) move about 0.2 Å outwards. At a charge of −2, its 6 nearest O (at first 1.96 Å away) move by up to 0.3 Å outwards and 0.3 Å inwards, and two O have formed a bond of 1.49 Å. At a charge of 0, one O atom nearby moves 1.6 Å towards the site, and then has 2 O at 1.47 Å. At a charge of +2, one O atom nearby moves 1.4 Å, and then has 2 O at 1.47 Å, while one other O atom moves 1.0 Å, and 5 atoms have between them formed 3 O–O bonds of 1.47 to 1.50 Å. At a charge of +3, with one unpaired electron and 70% of the atoms' spin on three O, one O atom nearby moves 1.4 Å, and then has 2 O at 1.43 Å, while one other O atom moves 1.1 Å, and 5 atoms have between them formed 3 O–O bonds of 1.41 to 1.44 Å. At a charge of −3 the defect has the localised hole. 70% of its orbital is on one O. The O's bond to Mg, of 1.96 Å, lengthens by 0.06 Å, and its 4 bonds to La, of 2.26 to 3.27 Å, lengthen by between 0.00 and 0.16 Å.", "At a charge of −3 the defect can capture an electron from the conduction-band bottom, which frees 3.28 eV. The atoms then move, by 3.5 amu^½ Å in mass-weighted distance, and give 0.96 eV to phonons, so the emission peaks at 2.32 eV. Of that relaxation, 0.30 eV is the correction for the cell's size, mostly for the ions' polarisation beyond it. The motion and its forces are only those within the cell. By the forces that set off that motion, the phonons' mean energy is 46 meV, and so the Huang–Rhys factor is 21. That makes the band 0.50 eV wide at half its height in the cold, and 0.59 eV at 300 K. The two states' parabolas cross 1.4 eV up, which is the classical barrier to capture without light. Any error in HSE06's gap passes into these energies. Stiff modes rule the phonons' mean energy, so the Huang–Rhys factor is a lower bound. The electron is taken from its band's edge, though by this method it first traps itself in this crystal, by 0.62 eV, which would lower the zero-phonon line by as much. In our tests in GaN, this method's emission peaks were 0.15 to 0.9 eV too low.", "These further numbers aren't settled. States at a charge of +4, +1 and −1 aren't counted, since this method can't put a further, loosely held hole on the same footing as the trapped first one. If they are counted, then by r²SCAN's own states, at +4, +3, +2, +1, 0, −1, −2, −3 and −4, without the trapped one, (+4/+3) lies 0.26 eV above the valence-band top, the metastable (−1/−2) lies 1.30 eV above the valence-band top and the metastable (+2/+1) lies 1.35 eV above the valence-band top.", "By this method a hole also traps itself in the perfect crystal, by 0.38 eV, so no more than the rest of its depth binds it to the defect.", "O₂ is taken as no richer than at 1000 K and 1 bar, and all else is at 0 K. With the Fermi level less than 1.89 eV below the conduction-band bottom its energy is below zero, so it would form until it had pushed the Fermi level back.", "The size correction reaches 1.8 eV, so the energy at a charge of −4 is less sure. The charge −3 is stable by only 0.08 eV, which is within this method's error, so it may not be stable at all. Only the nearest neighbours are listed, so longer bonds may be left out. In such a compound of Ti, HSE06's gap may be too wide as well as too narrow, and the levels' depths err with it. The edges' error also passes into the formation energies of charged states, and of those with a shallow or localised carrier."]}, "run_times": {"this_property": ["Our DFT code, r²SCAN single point (20 atoms, 36 k-points): 18 s on 4 vCPUs (AMD EPYC).", "Our DFT code, HSE06 single point with band energies (20 atoms, 24 k-points, bands at 3 k-points): 62 s on 16 vCPUs (AMD EPYC).", "Our DFT code, r²SCAN single point with band energies (20 atoms, 72 k-points, bands at 4 k-points): 31 s on 4 vCPUs (AMD EPYC).", "Our DFT code, r²SCAN DFPT Γ-point phonons, permittivity and Born charges with their ground state (20 atoms, 36 k-points, further k-points of its own for the field's response): 52 s on 16 vCPUs (AMD EPYC).", "pydefect, finite-size charge corrections, 84 runs: 1 to 5 s each on 4 vCPUs, summing to 3.4 min.", "Its runs, timed or not, include those on the perfect crystal, and any on an element, but not those behind its hull of competing phases."]}}